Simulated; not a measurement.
{"formula": "YAgAs2", "space_group": "P4/nmm", "property": "relaxed structure and formation energy", "method": {"name": "r²SCAN", "program": "dft", "known_error": "On compounds other than oxides and halides in our tests, it missed measured formation enthalpies by 0.06 eV per atom and volumes by 1.6% on average. Its competing phases and elements may have used any of our builds. Put on one zero, their energies agreed within 0.13 meV per atom in nine of ten, but about one magnetic run in fifty ended in another state."}, "notes": ["A learned potential took the relaxation's first steps, and DFT finished it. No distortion of lower symmetry was looked for, except any that an order of spins or orbitals brings, so the crystal may be unstable against one.", "The hull is built from a list of measured and predicted phases of these elements, in the same method. Most of those were relaxed by a learned potential and then loosely by DFT, which in a few left the potential's cell as it was.", "In our tests the cohesive energies of 22 transition metals missed by 0.4 eV per atom on average, and a compound carries its elements' errors in proportion.", "The states at the Fermi level are averaged over about 0.1 eV.", "A label such as As1 counts that element's sites, in the structure's order.", "The formation energy is relative to hcp Y (ferromagnetic in r²SCAN, unlike the real metal; the moments lower that metal by about 40 meV per Y atom), fcc Ag and black As (not its usual form)."], "values": {"formation_energy_eV_per_atom": -0.859, "energy_above_hull_meV_per_atom": 49, "cohesive_energy_eV_per_atom": 4.04, "band_gap_eV": 0.0, "states_at_fermi_level_per_eV_per_atom": 0.2, "unenhanced_sommerfeld_coefficient_mJ_per_K2_per_mol_of_atoms": 0.47, "density_g_per_cm3": 7.02, "volume_Å3_per_atom": 20.51, "magnetic_order": "none", "dimensions_of_bonding": 3, "is_polar": false, "nearest_neighbours_Å": {"Ag–As": 2.77, "As–As": 2.79, "Y–As": 2.96}, "neighbours": {"Y": "8 As (4 at 2.96 and 4 at 3.07 Å) and 4 Ag at 3.51 Å", "Ag": "4 As at 2.77 Å, 4 Ag at 2.79 Å and 4 Y at 3.51 Å [AgAs₄ tetrahedron, angles 91 to 119°]", "As1": "4 As at 2.79 Å and 4 Y at 3.07 Å", "As2": "4 Ag at 2.77 Å and 4 Y at 2.96 Å"}, "shortest_distances_of_other_pairs_Å": {"Y–Y": 3.95}, "lowest_mixture_of_other_formulas": [{"formula": "YAs", "space_group": "Fm-3m", "share_of_atoms": 0.5, "formation_energy_eV_per_atom": -1.816, "structure_is_from": "the Materials Project"}, {"formula": "Ag", "share_of_atoms": 0.25}, {"formula": "As", "share_of_atoms": 0.25}], "energy_above_that_mixture_meV_per_atom": 49}, "structure": {"origin_choice": 2, "cell": {"a": 3.953, "c": 10.501}, "sites": [["Y", "2c", 0.25, 0.25, 0.2764], ["Ag", "2a", 0.75, 0.25, 0], ["As", "2b", 0.75, 0.25, 0.5], ["As", "2c", 0.25, 0.25, 0.815]], "relaxed_in": "r²SCAN", "before_relaxation": {"source": "a calculated one from the Open Quantum Materials Database", "space_group": "P4/nmm", "origin_choice": 2, "cell": {"a": 4, "c": 10.276}, "sites": [["Y", "2c", 0.25, 0.25, 0.2738], ["Ag", "2a", 0.75, 0.25, 0], ["As", "2b", 0.75, 0.25, 0.5], ["As", "2c", 0.25, 0.25, 0.8103]]}}, "notes_on_the_results": {"notes": ["Through its 8 As, Y shares faces with 4 Y, edges with 4 Y and 4 Ag, and corners with 4 Y and 8 Ag. Through its 4 As, Ag shares edges with 4 Y and 4 Ag, and corners with 8 Y and 4 Ag (Ag–As–Ag 91°).", "Another structure of this formula, one built by analogy with a form of SmAgAs₂, in space group Pnma, lies 5 meV per atom below the crystal, which counts as a tie, and has nearly the same volume.", "The relaxed crystal is itself among the listed phases, one built by analogy with a form of CeAgAs₂.", "No lower state came from starting with parallel spins.", "Its electrons could fill whole bands, but these overlap the next by at least 0.81 eV."]}, "run_times": {"relaxation_and_ground_state": ["The learned potential PET-MAD, first guess at the structure, which DFT may not use (8 atoms): 16 s on 4 vCPUs (AMD EPYC).", "r²SCAN single point, 5 runs (8 atoms): from 7 s (64 k-points, spin-polarised) to 17 s (588 k-points) on 4 vCPUs, summing to 52 s.", "r²SCAN relaxation (8 atoms, 256 k-points, 4 steps): 11 s on 4 vCPUs (Intel Xeon).", "r²SCAN relaxation (8 atoms, 588 k-points, 4 steps): 11 s on 16 vCPUs (AMD EPYC).", "r²SCAN single point with band energies, 2 runs (8 atoms, 294 k-points): 8 s (bands at 149 k-points) and 12 s (bands at 414 k-points) on 16 vCPUs (Intel Xeon).", "r²SCAN single point with band energies, 2 runs (8 atoms, 294 k-points): 12 s (bands at 15 k-points) and 18 s (bands at 39 k-points) on 4 vCPUs.", "Together these used 16 vCPU-minutes."]}}